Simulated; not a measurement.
{"formula": "CaAl2Si3O10·2H2O", "space_group": "Cc", "property": "spin–orbit splittings at the band edges", "method": {"name": "r²SCAN with spin–orbit coupling", "program": "dft", "known_error": "In our tests on 11 semiconductors with no atom heavier than tellurium, r²SCAN's split-off energies were typically 5% under the measured ones (in Carrier and Wei, arXiv:cond-mat/0403409), while its gaps are usually too narrow, and its spin splittings have had only one test against measurement (Sakano et al., arXiv:1205.3005)."}, "notes": ["The bands, and so the gap, were made self-consistent with spin–orbit coupling, with no atom moved.", "The remaining notes are on the crystal's structure and ground state.", "The gap in r²SCAN is typically 20 to 30% too narrow, by our tests."], "structure": {"cell": {"a": 6.521, "b": 18.126, "c": 9.957, "beta": 109.11}, "sites": [["Ca", "4a", -0.0035, 0.1448, -0.0006], ["Al", "4a", 0.0667, 0.3398, 0.13], ["Al", "4a", 0.3847, 0.0834, 0.2643], ["H", "4a", 0.0082, 0.1358, 0.7163], ["H", "4a", 0.1192, 0.4559, 0.4871], ["H", "4a", 0.1972, 0.4135, 0.6331], ["H", "4a", 0.2447, 0.1092, 0.7923], ["Si", "4a", 0.1942, 0.2217, 0.367], ["Si", "4a", 0.267, 0.0294, 0.5211], ["Si", "4a", 0.3539, 0.3736, 0.9303], ["O", "4a", 0.0165, 0.0562, 0.4518], ["O", "4a", 0.1213, 0.1319, 0.81], ["O", "4a", 0.1497, 0.389, 0.789], ["O", "4a", 0.1813, 0.3038, 0.3013], ["O", "4a", 0.215, 0.161, 0.2516], ["O", "4a", 0.2307, 0.4228, 0.5452], ["O", "4a", 0.2639, 0.0512, 0.091], ["O", "4a", 0.2805, 0.3633, 0.0689], ["O", "4a", 0.3787, 0.023, 0.3983], ["O", "4a", 0.4013, 0.087, 0.6416], ["O", "4a", 0.4098, 0.2265, 0.5087], ["O", "4a", 0.4818, 0.2991, 0.91]], "relaxed_in": "r²SCAN", "starting_structure": "a calculated one from the Materials Project"}, "values": {"r²SCAN_gap_without_the_coupling_eV": 5.64, "r²SCAN_gap_with_the_coupling_eV": 5.64, "valence_top_at": "Γ", "conduction_bottom_at": "Γ", "valence_spin_splitting_meV": 0, "valence_spin_splitting_coefficient_α_eV_Å": "under 0.05", "conduction_spin_splitting_meV": 0, "conduction_spin_splitting_coefficient_α_eV_Å": "under 0.05"}, "ground_state": {"method": "r²SCAN", "program": "dft", "energy_above_hull_meV_per_atom": 21, "magnetic_order": "none"}, "notes_on_the_results": {"notes": ["Without the coupling, neither edge is a threefold level that lies clear of the other bands, so no split-off energy is given.", "Spins at the valence edge: the band's two branches lie within 1 meV of each other. Near Γ they have no splitting that is linear in k, or one with a coefficient under 0.05 eV Å.", "Spins at the conduction edge: the band's two branches lie within 1 meV of each other. Near Γ they have no splitting that is linear in k, or one with a coefficient under 0.05 eV Å."]}, "run_times": {"this_property": ["r²SCAN+SOC single point with band energies (44 atoms, 20 k-points, with a search for the band edges over many further k-points): 3.5 min on 16 vCPUs (AMD EPYC)."]}}